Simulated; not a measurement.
{"formula": "As2SeS2", "space_group": "P2_1/c", "property": "point defect", "of": {"defect": "Se vacancy"}, "method": {"name": "HSE06 supercell at one k-point, with the atoms held where r²SCAN+rVV10 left them after a search in PBEsol, and corrected for its size", "program": "VASP 6.6.1, with our DFT code for the band gap and the permittivities, and pydefect 0.10.1 for the correction", "known_error": "Seven anion vacancies' levels were 0.5 eV from measured ones on average."}, "notes": ["Charges from +2 to −2 were calculated, in a supercell of 60 atoms whose images lie 9.5 Å apart. There, at one mean-value k-point, away from Γ, VASP relaxed 13 defect structures with PBEsol, and then, with r²SCAN+rVV10, the best at each charge that the defect held. A relaxation stops, often at its first step in the second functional, once it is predicted to gain under 4 meV more in the first or 8 meV in the second, and that gain is counted. One that runs out of steps may have up to 50 meV left. The size correction (after Kumagai and Oba) uses a static permittivity of 7.8 to 15.4 by axis.", "The remaining notes are on the crystal's structure and ground state.", "The gap in r²SCAN+rVV10 is typically 20 to 30% too narrow, by our tests."], "caution": "The crystal's structure or ground state is in some doubt; see the notes after the results.", "values": {"host_band_gap_eV": 1.79, "stable_charges": [2, 0, -1], "further_charges_may_be_stable": true, "transition_levels": [{"charges": "+2/0", "above_valence_band_eV": 0.77, "below_conduction_band_eV": 1.02}, {"charges": "0/-1", "above_valence_band_eV": 1.44, "below_conduction_band_eV": 0.35}]}, "structure": {"cell": {"a": 4.483, "b": 9.458, "c": 11.921, "beta": 107.48}, "sites": [["As", "4e", 0.053, 0.1288, 0.2785], ["As", "4e", 0.2881, 0.673, 0.9833], ["Se", "4e", 0.1802, 0.0825, 0.6633], ["S", "4e", 0.0602, 0.7044, 0.5987], ["S", "4e", 0.3688, 0.6313, 0.3831]], "relaxed_in": "r²SCAN+rVV10", "starting_structure": "a calculated one from the Alexandria database"}, "ground_state": {"method": "r²SCAN+rVV10", "program": "our DFT code", "energy_above_hull_meV_per_atom": 20, "magnetic_order": "none"}, "notes_on_the_results": {"notes": ["VASP then ran HSE06 on five of the defect's structures and on the perfect cell, with the atoms held. Those are the states that were stable in r²SCAN or might become so, and the hybrid hasn't tested any other charge. The valence-band top is the perfect cell's highest level, moved by r²SCAN's step from its k-point to the true top, and the gap of 1.8 eV is HSE06's by our DFT code.", "As the Fermi level rises through the gap, the defect's charge goes from +2 to 0, then −1. (+2/0) lies 0.77 eV above the valence-band top and 1.02 eV below the conduction-band bottom. It takes more than one electron at once, but there the charge +1 lies 0.05 eV higher, so near that a negative U isn't shown. (0/−1) lies 1.44 eV above the valence-band top and 0.35 eV below the conduction-band bottom.", "Counting from the valence-band top, the study from r²SCAN+rVV10's energies, in the same gap, has (+2/0) at 0.70 eV; (0/−1) at 1.34 eV.", "At a charge of +2, its 2 nearest As (at first 2.45 Å away) move about 0.6 Å outwards. At a charge of 0, its 2 nearest As (at first 2.45 Å away) move about 0.3 Å inwards. At a charge of −1, with one unpaired electron and 67% of the atoms' spin on two As, its 2 nearest As (at first 2.45 Å away) move about 0.25 Å inwards.", "The remaining notes are on the crystal's structure and ground state.", "The crystal lies 20 meV per atom above another structure of this formula, one from our own calculations in space group P2_1/c too but with its atoms arranged differently."]}, "run_times": {"this_property": ["Our DFT code, r²SCAN single point, 2 runs (20 atoms): 12 s (20 k-points) and 32 s (84 k-points) on 4 vCPUs (Intel Xeon 6975P-C).", "Our DFT code, r²SCAN single point with band energies, 2 runs (20 atoms, 20 k-points): 24 s (bands at 19 k-points) and 32 s (bands at 63 k-points) on 4 vCPUs.", "Our DFT code, r²SCAN single point with band energies (20 atoms, 48 k-points, bands at 4 k-points): 7 s on 16 vCPUs (AMD EPYC).", "Our DFT code, HSE06 single point with band energies (20 atoms, 45 k-points, bands at 2 k-points): 4.6 min on 32 vCPUs (AMD EPYC).", "Our DFT code, r²SCAN DFPT Γ-point phonons, permittivity and Born charges with their ground state (20 atoms, 48 k-points, further k-points of its own for the field's response): 8 s on one H100 GPU.", "pydefect, finite-size charge corrections, 18 runs: 2 to 4 s each on 4 vCPUs, summing to 49 s.", "Its runs, timed or not, include those on the perfect crystal, and the semilocal search for the defect's structures."]}}